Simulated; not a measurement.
{"reaction": "[MoO₂(OH)₂(H₂O)] + H₄SiO₄ ⇌ [MoO₂(H₃SiO₄)(OH)(H₂O)₂]", "what": "Exchange of hydroxide, oxide or water for H₄SiO₄, to give Mo(VI) with 1 × silicate, at a net charge of 0", "ligand": {"name": "silicate", "as_a_neutral_molecule": "H₄SiO₄", "SMILES_without_its_movable_protons,_and_with_its_donors_numbered": "[O-:1][Si]([O-:2])([O-:3])[O-:4]"}, "about": "An equilibrium in water at 25 °C and infinite dilution, of the sort that decides what wet etches, cleans and polishes dissolve and keep in solution. A complex here has one central atom, and is given in its lowest form found, with whatever number of bound waters that has. Ions and ligands are crossed to fill series, so many of these species would really precipitate, polymerise or react further, or form too slowly to be seen, and none of that is considered.", "series": ["Exchange of hydroxide, oxide or water for H₄SiO₄, to give M(VI) with 1 × silicate, at a net charge of 0", "Exchange of hydroxide, oxide or water for L, with a charge of 0, to give Mo(VI) with 1 × L, at a net charge of 0", "Exchange of hydroxide, oxide or water for H₄SiO₄, to give Mo(VI) with n × silicate, at a net charge of 0", "Exchange of hydroxide, oxide or water for H₄SiO₄, to give Mo(VI) with 1 × silicate, at a net charge of q"], "method": {"solvent": "There are two models of the water, both inside a continuum. The fuller one gives each solute 12 explicit outer waters, beyond any that are bound to its centre. The other has no outer waters. The continuum has no hydrogen bonds, and hydrates small or highly charged ions too weakly, so without outer waters a reaction that neutralises charge is often too favourable by many powers of ten.", "structures": "The learned potential OrbMol-v2, with a cheap continuum and corrections from DFT, searched the number of bound waters, the donors, the protons' places, the shape and the conformation. The lowest forms were then relaxed in B3LYP-D4 by PySCF, in C-PCM water with SMD's radii, with def2-SVP on H to F, def2-TZVP on heavier atoms (less the main groups' f functions), and diffuse functions on N, chalcogens and halogens. They were ranked by their free energy in ωB97M-V, the main method, less 8 kJ/mol for each bound water, which is our estimate of its gain from outer waters. The lowest was given outer waters, as were any close second and any likely form with one or two more bound waters, which may last only among outer ones. The lowest of those was then taken, by that method and the potential's vibrations, or by DFT's own where those were in doubt. It's used in every method. The model with no outer waters uses the form from which that cluster was begun, which needn't be its own lowest. Except under its clusters, a species is described below as it is with no outer waters.", "outer_waters": "The learned potential searched about 250 arrangements of the outer waters on that form, and B3LYP-D4 relaxed the whole of the likeliest cluster in which the solute keeps its protons and ligands. Its vibrations are from one-sided differences of DFT's forces, less the potential's estimate of their anharmonic error. A solute X has the chemical potential of X(H₂O)₁₂, less that of (H₂O)₁₂ at a twelfth of the liquid's concentration. One minimum so stands for the liquid's many arrangements. Bound waters may come off as it relaxes, which leaves more than 12 outer ones, and those further ones are subtracted at water's own chemical potential. The solute's conformation isn't searched again among the waters, so it may keep an inner hydrogen bond that they would really open. A free ligand, or an ion with only water's ligands, usually has the mean of two or three independent searches. Any CCSD(T) value with outer waters is ωB97M-V's, plus what CCSD(T) changes in the reaction without them, in which each proton is for this counted as H₃O⁺ less H₂O. There is none if a species has another form among the waters.", "free_energies": "All methods share the terms for nuclear motion: a rigid rotor with B3LYP-D4's unscaled harmonic vibrations, from differences of its forces, with Grimme's free-rotor entropy for modes under about 100 cm⁻¹. Small imaginary wavenumbers, which waters' nearly free turns often give, count as real. The terms include the spin's multiplicity and the symmetry number, which for a complex and its clusters is that of its donors on the nearest ideal polyhedron, halved if it's chiral and its ligand isn't. A linear complex has the whole molecule's, if that is larger. Other forms, conformers and orbital degeneracy aren't counted. Solutes are at 1 mol/L, and water is the pure liquid.", "stand_ins": "So it searched again, with a closed-shell element standing in for the centre, for the outer waters of [MoO₂(OH)₂(H₂O)], and for the outer waters of [MoO₂(H₃SiO₄)(OH)(H₂O)₂]. DFT relaxed both results with the real element, and the second was taken if it was clearly lower or a new form.", "energies": "Final energies are single points by PySCF, in the def2-TZVPD basis with density fitting, in SMD's continuum of water at 25 °C, with SMD18's radii for Br and I and at least 2 Å for each metal. Elements past Kr have def2's scalar-relativistic core potentials, and there is no other relativity, no spin–orbit coupling and no counterpoise correction. The second continuum is C-PCM, with 1.2 times the van der Waals radii (1.32 Å for H, and at least 2.4 Å for metals) and no surface tensions. The values in a vacuum are on the same structures. There most ions with two or more negative charges don't bind their last electrons, which only the basis holds in. CCSD(T) is a composite estimate of its basis limit in a vacuum, with ωB97M-V's solvation energy added: Hartree–Fock in quadruple zeta, MP2's correlation extrapolated from triple and quadruple zeta (both by PySCF), and Psi4's DLPNO-CCSD(T) less its local MP2 in triple zeta, with its normal cut-offs, but for a tight one on pairs and looser ones on triples. The bases are jun-cc-pV(n+d)Z for H, B to F and Al to Cl, cc-pwCVnZ for the d block, and aug-cc-pwCVnZ less its highest diffuse shell for the heavier p block, with core potentials from Cu on. The d block's outer cores and the heavier p block's d shells are correlated, and other cores are frozen. On 14 small reactions of ours, the local approximation was 0.014 eV (0.6% of their mean size) from canonical CCSD(T) on average, and at most 0.04 eV (3%), and bound every complex a little too weakly. The local approximation can err more for a metal's oxo ions than for other species. On seven such reactions it was within 0.04 eV of canonical CCSD(T) for four, and off by 1.0, 2.2 and 2.3 powers of ten for the rest, the last being for HMnO₄'s pKa with no outer waters, which it puts at −2.0 against the canonical −4.3 (about 50% off).", "water": "With outer waters, a water molecule's chemical potential is the step from (H₂O)₁₂ to (H₂O)₁₃, by the means of about 16 searches of each. Without them, it's that of one molecule in the continuum, at 55.34 mol/L.", "properties": "Charges, spins and Wiberg's bond orders are of ωB97M-V's orbitals in SMD, in intrinsic atomic orbitals that are built on the free atoms' Hartree–Fock orbitals. The frontier levels are that calculation's too, where the lowest empty one is often a diffuse state, and the dipole is about the centre of mass.", "tests": "Of 464 species that were searched again with twice the starts, 13 came out over 14 kJ/mol lower with outer waters, which is 2.5 powers of ten in a constant, and 13 as much higher. The largest fall was 25 kJ/mol. Of 925 searches of outer waters on ions that had several, 1 ended over 25 kJ/mol above their middle one, or the lower of two. Such a stray is left out, but wouldn't be noticed in a complex with a ligand, which nearly always has only one. In 189 reactions with no outer waters, ωB97M-V/def2-QZVPPD was 2.9 kJ/mol from the main method on average (4.2% of their free energies' mean size). In 189 reactions with no outer waters, ωB97M-V by Psi4 was 0.9 kJ/mol from the main method on average (1.3% of their free energies' mean size).", "runs": "The runs below include those on rival forms, whose warnings needn't apply to the forms that are used."}, "results": [{"model": "with 12 outer waters", "equation": "[MoO₂(OH)₂(H₂O)] + H₄SiO₄ ⇌ [MoO₂(H₃SiO₄)(OH)(H₂O)₂]", "known_error": "We found too few measured constants of this sort to check it. As a rough guide, this is the check of our binding constants. Against 553 binding constants that were measured, or follow from measured constants, ωB97M-V's values with 12 outer waters were 2.5 powers of ten off on average (50% of their mean size), with a mean error of +1.8.", "scatter": "Independent searches of one solute's outer waters scatter by about 6 kJ/mol, which here is a standard deviation of about 1.4 in the value.", "log₁₀ K of exchange": {"ωB97M-V": 4.0, "PBE0-D3(BJ)": 1.4, "r²SCAN-D4": 2.4, "CCSD(T)": 5.2}, "agreement": "The 4 methods agree in sign, and span 3.8, or 95% of ωB97M-V's value. They share the structures and the model of the water, whose errors aren't in that spread."}, {"model": "with no outer waters", "equation": "[MoO₂(OH)₂(H₂O)] + H₄SiO₄ ⇌ [MoO₂(H₃SiO₄)(OH)(H₂O)₂]", "known_error": "We found too few measured constants of this sort to check it. As a rough guide, this is the check of our binding constants. Against 553 binding constants that were measured, or follow from measured constants, ωB97M-V's values with no outer waters were 9.3 powers of ten off on average (185% of their mean size), with a mean error of +9.3.", "log₁₀ K of exchange": {"ωB97M-V": -0.8, "PBE0-D3(BJ)": -1.1, "r²SCAN-D4": -0.3, "LC-ωPBE-D3(BJ)": -0.6, "CCSD(T)": 0.5}, "agreement": "The 5 methods differ in sign, and span 1.6. They share the structures and the model of the water, whose errors aren't in that spread.", "in_another_continuum": {"ωB97M-V in C-PCM": 1.3}}], "free_energy's_parts_kJ_per_mol": {"ωB97M-V energy in a vacuum": -50.5, "ωB97M-V SMD solvation": -2.9, "B3LYP-D4 nuclear motion, with spin and symmetry": 57.8, "total with no outer waters": 4.5, "ωB97M-V change to the model with outer waters": -27.1, "total with 12 outer waters": -22.6}, "species": [{"species": "[MoO₂(OH)₂(H₂O)]", "spin": "singlet", "coordination_number": 5, "shape": "distorted trigonal bipyramidal", "opposite_each_other": ["H₂O and O"], "bonds_to_the_centre": [{"donor": "O", "B3LYP-D4_lengths_Å": [1.7, 1.703], "ωB97M-V_bond_orders": [1.75, 1.68]}, {"donor": "OH", "B3LYP-D4_lengths_Å": [1.896, 1.897], "ωB97M-V_bond_orders": [0.8, 0.8]}, {"donor": "H₂O", "B3LYP-D4_lengths_Å": [2.483], "ωB97M-V_bond_orders": [0.14]}], "ωB97M-V_charges_e": {"Mo": 1.93, "O, on average": -0.63, "OH, on average": -0.39, "H₂O": 0.1}, "most_positive_proton": {"on": "O", "ωB97M-V_charge_e": 0.43, "B3LYP-D4_bond_length_Å": 0.971}, "ωB97M-V_levels_eV": {"highest filled": -11.196, "lowest empty": 0.038}, "ωB97M-V_dipole_D": 10.47, "ωB97M-V_SMD_solvation_energy_kJ_per_mol": -120.3, "CCSD_T1_diagnostic": 0.0241, "B3LYP-D4_zero_point_energy_kJ_per_mol": 149.5, "symmetry_number": 1, "searched": {"relaxations by the learned potential": 264, "constitutions ranked by DFT": 19, "forms that DFT began to relax": 7}, "other_forms": [{"form": "[MoO₂(OH)₂]", "spin": "singlet", "shape": "tetrahedral", "donors": {"O": 2, "OH": 2}, "free_energy_above_it_with_no_outer_waters_kJ_per_mol": {"ωB97M-V": -6.1, "PBE0-D3(BJ)": -9.2, "r²SCAN-D4": -2.3, "LC-ωPBE-D3(BJ)": -9.4}}, {"form": "[MoO₂(OH)₂(H₂O)₂]", "spin": "singlet", "shape": "octahedral", "donors": {"O": 2, "OH": 2, "H₂O": 2}, "free_energy_above_it_with_no_outer_waters_kJ_per_mol": {"ωB97M-V": 10.7, "PBE0-D3(BJ)": 14.3, "r²SCAN-D4": 7.0, "LC-ωPBE-D3(BJ)": 12.9}}], "forms_compared_with_outer_waters": {"about": "Each is from its own search, and as DFT left it. Their free energies are by ωB97M-V and the learned potential's vibrations, and are unsure by about 10 kJ/mol. ", "forms": [{"form": "[MoO₂(OH)₂(H₂O)]", "spin": "singlet", "shape": "trigonal bipyramidal", "donors": {"O": 2, "OH": 2, "H₂O": 1}, "free_energy_kJ_per_mol": 0}, {"form": "[MoO₂(OH)₂(H₂O)₂]", "spin": "singlet", "shape": "octahedral", "donors": {"O": 2, "OH": 2, "H₂O": 2}, "free_energy_kJ_per_mol": 9}]}, "its_clusters_with_outer_waters": [{"hydrogen_bonds_given_to_the_outer_waters": 4, "hydrogen_bonds_taken_from_them": 5, "ωB97M-V_charge_on_them_e": 0.09, "B3LYP-D4_bonds_to_the_centre_Å": {"O": [1.704, 1.709], "OH": [1.871, 1.904], "H₂O": [2.471]}, "ωB97M-V_chemical_potential_less_that_with_no_outer_waters_kJ_per_mol": 11.8}, {"hydrogen_bonds_given_to_the_outer_waters": 4, "hydrogen_bonds_taken_from_them": 5, "ωB97M-V_charge_on_them_e": 0.13, "B3LYP-D4_bonds_to_the_centre_Å": {"O": [1.706, 1.715], "OH": [1.875, 1.879], "H₂O": [2.465]}, "ωB97M-V_chemical_potential_less_that_with_no_outer_waters_kJ_per_mol": 10.9}]}, {"species": "H₄SiO₄", "spin": "singlet", "the_ligands'_movable_protons_are_on": {"O": 4}, "most_positive_proton": {"on": "O", "ωB97M-V_charge_e": 0.428, "B3LYP-D4_bond_length_Å": 0.969}, "ωB97M-V_most_negative_donor's_charge_e": -0.92, "ωB97M-V_levels_eV": {"highest filled": -11.719, "lowest empty": 0.585}, "ωB97M-V_dipole_D": 0.04, "ωB97M-V_SMD_solvation_energy_kJ_per_mol": -61.8, "CCSD_T1_diagnostic": 0.011, "B3LYP-D4_zero_point_energy_kJ_per_mol": 146.7, "symmetry_number": 2, "searched": {"relaxations by the learned potential": 176, "constitutions ranked by DFT": 1, "forms that DFT began to relax": 5}, "its_clusters_with_outer_waters": [{"hydrogen_bonds_given_to_the_outer_waters": 4, "hydrogen_bonds_taken_from_them": 5, "ωB97M-V_charge_on_them_e": 0.13, "ωB97M-V_chemical_potential_less_that_with_no_outer_waters_kJ_per_mol": 3.9}, {"hydrogen_bonds_given_to_the_outer_waters": 4, "hydrogen_bonds_taken_from_them": 5, "ωB97M-V_charge_on_them_e": 0.13, "ωB97M-V_chemical_potential_less_that_with_no_outer_waters_kJ_per_mol": 3.7}, {"hydrogen_bonds_given_to_the_outer_waters": 4, "hydrogen_bonds_taken_from_them": 5, "ωB97M-V_charge_on_them_e": 0.12, "ωB97M-V_chemical_potential_less_that_with_no_outer_waters_kJ_per_mol": 6.5}]}, {"species": "[MoO₂(H₃SiO₄)(OH)(H₂O)₂]", "spin": "singlet", "coordination_number": 6, "shape": "distorted octahedral", "opposite_each_other": ["H₂O and O", "H₂O and O"], "bonds_to_the_centre": [{"donor": "O of H₃SiO₄", "B3LYP-D4_lengths_Å": [1.947], "ωB97M-V_bond_orders": [0.62]}, {"donor": "O", "B3LYP-D4_lengths_Å": [1.702, 1.704], "ωB97M-V_bond_orders": [1.74, 1.73]}, {"donor": "OH", "B3LYP-D4_lengths_Å": [1.921], "ωB97M-V_bond_orders": [0.76]}, {"donor": "H₂O", "B3LYP-D4_lengths_Å": [2.39, 2.391], "ωB97M-V_bond_orders": [0.17, 0.17]}], "ωB97M-V_charges_e": {"Mo": 1.89, "H₃SiO₄": -0.42, "H₂O, on average": 0.08, "OH": -0.41, "O, on average": -0.61}, "the_ligands'_movable_protons_are_on": {"O": 3}, "most_positive_proton": {"on": "O", "ωB97M-V_charge_e": 0.433, "B3LYP-D4_bond_length_Å": 0.969}, "ωB97M-V_levels_eV": {"highest filled": -11.031, "lowest empty": 0.146}, "ωB97M-V_dipole_D": 18.24, "ωB97M-V_SMD_solvation_energy_kJ_per_mol": -185.0, "CCSD_T1_diagnostic": 0.0203, "B3LYP-D4_zero_point_energy_kJ_per_mol": 307.2, "symmetry_number": 1, "searched": {"relaxations by the learned potential": 660, "constitutions ranked by DFT": 54, "forms that DFT began to relax": 12}, "other_forms": [{"form": "[MoO₂(H₃SiO₄)(OH)(H₂O)]", "spin": "singlet", "shape": "trigonal bipyramidal", "donors": {"O of H₃SiO₄": 1, "H₂O": 1, "O": 2, "OH": 1}, "the_ligands'_movable_protons_are_on": {"O": 3}, "free_energy_above_it_with_no_outer_waters_kJ_per_mol": {"ωB97M-V": -5.2, "PBE0-D3(BJ)": -9.6, "r²SCAN-D4": -1.8, "LC-ωPBE-D3(BJ)": -7.5}}, {"form": "[MoO₂(H₃SiO₄)(OH)]", "spin": "singlet", "shape": "tetrahedral", "donors": {"O of H₃SiO₄": 1, "OH": 1, "O": 2}, "the_ligands'_movable_protons_are_on": {"O": 3}, "free_energy_above_it_with_no_outer_waters_kJ_per_mol": {"ωB97M-V": -11.3, "PBE0-D3(BJ)": -17.7, "r²SCAN-D4": -3.7, "LC-ωPBE-D3(BJ)": -17.1}}], "B3LYP-D4_harmonic_wavenumbers_cm⁻¹": "36 97 102 122 130 138 176 188 194 204 213 222 235 250 254 270 286 296 305 318 339 350 371 398 402 490 517 556 598 745 756 768 770 790 819 882 888 916 930 962 1035 1587 1612 3520 3530 3774 3796 3802 3802 3805 3811", "B3LYP-D4_atoms_Å": "Mo 0.000 0.000 0.000; O 1.152 0.738 -1.385; Si 2.593 0.716 -2.091; O 2.842 -0.830 -2.602; O 2.576 1.783 -3.324; O 3.680 1.120 -0.922; O 2.016 0.450 1.202; O -0.203 -1.095 1.565; O -1.220 -0.634 -1.006; O 1.324 -1.916 -0.540; O -0.651 1.438 0.636; H 4.636 1.037 -1.061; H 3.712 -1.126 -2.911; H 3.344 1.865 -3.909; H 2.795 0.689 0.654; H -0.162 -2.059 1.448; H 2.299 -0.280 1.775; H 1.905 -1.799 -1.324; H 1.911 -2.210 0.175", "forms_compared_with_outer_waters": {"about": "Each is from its own search, and as DFT left it. Their free energies are by ωB97M-V and the learned potential's vibrations, and are unsure by about 10 kJ/mol. ", "forms": [{"form": "[MoO₂(H₃SiO₄)(OH)(H₂O)₂]", "spin": "singlet", "shape": "octahedral", "donors": {"O of H₃SiO₄": 1, "H₂O": 2, "OH": 1, "O": 2}, "the_ligands'_movable_protons_are_on": {"O": 3}, "free_energy_kJ_per_mol": 0}, {"form": "[MoO₂(H₃SiO₄)(OH)(H₂O)]", "spin": "singlet", "shape": "trigonal bipyramidal", "donors": {"O of H₃SiO₄": 1, "OH": 1, "O": 2, "H₂O": 1}, "the_ligands'_movable_protons_are_on": {"O": 3}, "free_energy_kJ_per_mol": 25}]}, "its_clusters_with_outer_waters": [{"hydrogen_bonds_given_to_the_outer_waters": 6, "hydrogen_bonds_taken_from_them": 7, "ωB97M-V_charge_on_them_e": 0.23, "B3LYP-D4_bonds_to_the_centre_Å": {"O of H₃SiO₄": [1.946], "O": [1.713, 1.721], "OH": [1.894], "H₂O": [2.325, 2.344]}, "ωB97M-V_chemical_potential_less_that_with_no_outer_waters_kJ_per_mol": -11.0}], "the_first_cluster's_B3LYP-D4_atoms_Å": "Mo 0.000 0.000 0.000; O 1.327 -0.304 -1.390; Si 2.799 -0.868 -1.729; O 2.841 -2.407 -1.138; O 3.062 -0.876 -3.350; O 3.901 0.089 -1.006; O 1.914 1.067 0.831; O -0.523 0.150 1.814; O -1.153 -1.143 -0.572; O 1.159 -1.791 0.925; O -0.572 1.525 -0.528; H 4.768 -0.306 -0.701; H 3.692 -2.914 -1.211; H 2.340 -1.325 -3.885; H 2.750 0.848 0.371; H -0.663 -0.650 2.410; H 2.100 1.060 1.802; H 1.846 -2.211 0.365; H 1.519 -1.715 1.844; O -0.894 -1.940 3.385; H 0.059 -2.065 3.568; H -1.127 -2.582 2.674; O 1.011 -2.116 -4.495; H 1.253 -2.815 -5.123; H 0.635 -2.590 -3.711; O -0.031 3.931 0.923; H 0.879 4.200 0.727; H -0.183 3.147 0.355; O 0.205 -3.283 -2.120; H -0.329 -2.629 -1.630; H 1.082 -3.240 -1.693; O 5.371 -2.401 -4.017; H 4.566 -1.851 -3.902; H 5.172 -2.982 -4.767; O 6.170 -1.109 -0.287; H 6.265 -1.200 0.673; H 5.994 -2.021 -0.618; O -0.197 2.422 3.298; H -0.098 3.078 2.572; H -0.438 1.600 2.808; O -1.745 -3.365 1.156; H -1.548 -2.658 0.508; H -1.184 -4.107 0.882; O 2.184 1.162 3.541; H 1.370 1.729 3.610; H 2.908 1.662 3.947; O 1.896 -1.563 3.513; H 2.055 -0.597 3.643; H 2.681 -2.017 3.854; O 5.301 -3.431 -1.511; H 5.418 -3.211 -2.472; H 5.565 -4.356 -1.399; O 4.309 1.246 -4.686; H 5.248 1.009 -4.670; H 3.864 0.509 -4.216"}], "run_times": ["a search by a learned potential (OrbMol-v2, with a cheap continuum), with single points by B3LYP-D4 in C-PCM water in PySCF, 3 runs (3 to 13 atoms): 18 to 114 s each on 8 vCPUs (AMD EPYC).", "relaxation of the likeliest forms by B3LYP-D4 in C-PCM water, in PySCF, 4 runs (13 to 19 atoms): 57 to 967 s each on 8 vCPUs (AMD EPYC, Intel Xeon).", "a search by a learned potential (OrbMol-v2, with a cheap continuum), with single points and forces by B3LYP-D4 in C-PCM water in PySCF (16 atoms): 176 s on 8 vCPUs (AMD EPYC).", "relaxation of the likeliest forms by B3LYP-D4 in C-PCM water, in PySCF, 2 runs (3 to 9 atoms): 17 to 154 s each on 4 vCPUs (AMD EPYC).", "vibrations by B3LYP-D4 in C-PCM water, in PySCF, 4 runs (3 to 10 atoms): 5 to 217 s each on 4 vCPUs (AMD EPYC).", "def2-TZVPD single points in PySCF, in four functionals in SMD water, and in ωB97M-V also in C-PCM and a vacuum, 15 runs (3 to 19 atoms): 11 to 861 s each on 4 vCPUs (AMD EPYC).", "vibrations by B3LYP-D4 in C-PCM water, in PySCF, 4 runs (13 to 19 atoms): 176 to 642 s each on 16 vCPUs (AMD EPYC, Intel Xeon).", "a search for forms with more bound waters by a learned potential (OrbMol-v2, with a cheap continuum), with single points by B3LYP-D4 in C-PCM water in PySCF, 2 runs (16 to 22 atoms): 39 to 57 s each on 8 vCPUs (AMD EPYC).", "a search of outer waters by a learned potential (OrbMol-v2, with a cheap continuum), 9 runs (45 to 55 atoms): 577 to 1,120 s each on 32 vCPUs (AMD EPYC, Intel Xeon).", "relaxation with outer waters by B3LYP-D4 in C-PCM water, in PySCF, 15 runs (45 to 55 atoms): 342 to 3,018 s each on 16 vCPUs (AMD EPYC, Intel Xeon).", "a search of outer waters by a learned potential (OrbMol-v2, with a cheap continuum), with a closed-shell stand-in for the centre, 6 runs (46 to 55 atoms): 725 to 1,747 s each on 32 vCPUs (AMD EPYC, Intel Xeon).", "def2-TZVPD single points in PySCF, in three functionals in SMD water, 8 runs (45 to 49 atoms): 561 to 1,266 s each on 16 vCPUs (AMD EPYC, Intel Xeon).", "vibrations with outer waters by B3LYP-D4 in C-PCM water, in PySCF, 10 runs (45 to 55 atoms): 984 to 2,033 s each on 32 vCPUs (AMD EPYC, Intel Xeon).", "a search by a learned potential (OrbMol-v2, with a cheap continuum), with single points by B3LYP-D4 in C-PCM water in PySCF (22 atoms): 214 s on 16 vCPUs (Intel Xeon).", "a search by a learned potential (OrbMol-v2, with a cheap continuum), with single points and forces by B3LYP-D4 in C-PCM water in PySCF, 2 runs (22 atoms): 270 to 383 s each on 16 vCPUs (AMD EPYC).", "def2-TZVPD single points in PySCF, in three functionals in SMD water (55 atoms): 1,120 s on 32 vCPUs (AMD EPYC)."]}